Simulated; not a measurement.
{"formula": "Ni4Pt3Zn", "space_group": "Pmma", "property": "orbital make-up of the electronic states", "method": {"name": "r²SCAN, with Löwdin's projections of the states", "program": "our DFT code", "known_error": "In our tests on 61 crystals, our DFT code and VASP agreed within 0.05 eV on a centre and 1 point on a share nine times in ten, but another choice of orbitals often changes a share by 10 to 60% of itself, and typically moves a centre by 0.1 eV, or by 0.3 for an early metal's d and 0.7 for a metal's p."}, "notes": ["Our DFT code projects the states on free atoms' orbitals, made orthogonal by Löwdin's method, and our own script averages over energy, so counts and shares are approximate.", "A shell's centre is the mean energy of the middle 80% of its filled states, over all its element's atoms, and its marks are the means around their 10% and 90% points. Its count includes its share of the bonds, so a formally empty shell has one too.", "In our tests against measurement (in arXiv:1505.05245 and arXiv:2007.11150), r²SCAN put the d states of Zn and Cd 1.6 to 3.2 eV too high.", "Energies are from the Fermi level, and states are counted down to −12 eV, or −17 for Zn 3d. A shell may have gaps between its marks, so its centre is a mean and needn't be a level. Weight in a distant band can pull a mark far out, and the centre too.", "Densities of states are of both spins, and are converged to about 5%, except beside narrow peaks and in dips. Those at the Fermi level are averaged over about 0.1 eV, so beside a steep edge they take in its tail.", "The rest of the states lies in shells that aren't named, such as most elements' outer s, or in no orbital, as between the atoms. Most metals' empty p shells aren't projected on, so their neighbours' counts and shares take in part of that weight.", "These states are calculated without spin–orbit coupling, which would split Pt 5d.", "The remaining notes are on the crystal's structure and ground state.", "r²SCAN can give a metal moments that are too large, or that the real one lacks, and can choose the wrong order."], "values": {"filled_shells": {"Ni 3d": {"electrons_per_atom": 8.8, "centre_eV": -1.99, "lower_mark_eV": -4.2, "upper_mark_eV": -0.6}, "Pt 5d": {"electrons_per_atom": 9.1, "centre_eV": -3.77, "lower_mark_eV": -6.0, "upper_mark_eV": -1.0}, "Zn 3d": {"electrons_per_atom": 10.0, "centre_eV": -7.33, "lower_mark_eV": -7.5, "upper_mark_eV": -6.3}}, "states_at_the_fermi_level_per_eV_per_atom": 0.75, "mean_states_per_eV_per_atom_in_ranges_from_the_fermi_level": {"−1.5 to 0 eV": 1.6, "−0.3 to 0 eV": 0.81, "0 to 0.3 eV": 0.79, "0 to 1.5 eV": 0.55}, "shares_at_the_fermi_level_percent": {"Ni 3d": 61, "Pt 5d": 25, "the rest": 14}, "states_at_the_fermi_level_per_eV_per_atom_of_its_element": {"Ni 3d": 0.92, "Pt 5d": 0.49, "Zn 3d": 0.01}}, "structure": {"cell": {"a": 8.565, "b": 5.323, "c": 4.5}, "sites": [["Ni", "4g", 0, 0.2502, 0], ["Ni", "4k", 0.25, 0.2485, 0.3414], ["Pt", "2c", 0, 0, 0.5], ["Pt", "2e", 0.25, 0, 0.8586], ["Pt", "2f", 0.25, 0.5, 0.849], ["Zn", "2d", 0, 0.5, 0.5]], "relaxed_in": "r²SCAN", "starting_structure": "a calculated one from the Alexandria database"}, "ground_state": {"method": "r²SCAN", "program": "our DFT code", "energy_above_hull_meV_per_atom": 54, "magnetic_order": "ferromagnetic"}, "notes_on_the_results": {"notes": ["Within 1.5 eV of the Fermi level the density of states, per eV and atom and averaged over about 0.1 eV, is highest (2.18) at −0.90 eV. Within 1.5 eV of the Fermi level it is lowest (0.29) at the upper end of that range."]}, "run_times": {"this_property": ["Our DFT code, r²SCAN single point with density of states (16 atoms, 224 k-points, 1,560-point k-mesh for the density of states, spin-polarised): 3.6 min on 16 vCPUs (Intel Xeon)."]}}